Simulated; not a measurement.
{"property": "formation energy and charge levels of a defect in a 2D semiconductor or insulator", "host": "monolayer PdSe₂ (pentagonal)", "formula": "PdSe2", "defect": "vanadium (V) on a site of Se", "symbol": "V_Se", "series": ["Atoms on a site of Se, in monolayer PdSe₂, with what is put in changing", "Monolayers with V on the site of an anion, with the host changing"], "method": "Plane-wave PAW DFT in our DFT code, on a free-standing monolayer that repeats only in its plane, with no symmetry and no vibrations. r²SCAN+rVV10 made 112 rough relaxations in a cell of 48 sites at one k-point, from different sites, remade bonds, random moves and net spins, and from the lowest neutral shapes among 120 relaxations in a learned potential. The search had no starts from the learned potential PET-MAD. In 3,051 other cases its starts gave a neutral form over 0.1 eV (4% of a typical gap) below the other first starts' in 1.0%, and such a form of another defect in 2.4%. That test covered only neutral states. r²SCAN+rVV10 relaxed the lowest few at each charge in the main cell of 72 sites at Γ, and HSE06, which has no dispersion here, relaxed the lowest few of those, and each charge's shape at the next. r²SCAN+rVV10 also tried HSE06's lowest. rev-vdW-DF2 relaxed only r²SCAN+rVV10's lowest, or failing that HSE06's. Each of these three functionals has its own lattice, which is held. Forces were brought under 0.025 eV/Å. The charges from −2 to +2 were tried. The screened hybrid is a single point on HSE06's structure. It is r²SCAN with a share of exact exchange that follows the sheet's calculated screening, from 7% at short range to 100% at long range. Spin–orbit coupling is only in the values that name it, which are single points with any moment along the normal. Each listed charge's lowest state in the main cell was tested by our DFT code's search for lower electronic states. A charged cell is corrected to a lone defect by our own form of the dielectric-slab correction (after Komsa and others, Phys. Rev. X 4, 031044), with r²SCAN+rVV10's static polarisabilities and the far atoms' potentials.", "lab_check_and_known_error": "This kind missed its lab check for levels, sites and ionisation energies, and passed it for the type of doping. The levels were measured by tunnelling in Mo and W dichalcogenides on substrates, while these sheets are free, and are themselves uncertain by 0.1 to 0.35 eV. With spin–orbit shifts added, HSE06's one-electron levels missed 21 measured depths by 0.30 eV on average (14% of the gap, against a mark of 10%), mostly by being shallower, and ordered 87% of clearly different pairs rightly. Its charge transition levels missed 12 by 0.29 eV (15%), the screened hybrid's by 0.27 (14%), and both ordered only 55% rightly. HSE06 had the measured type of doping in 24 of 26 cases, and the site, shape or spin in 10 of 14, some of them measured on thicker crystals, and two hosts' ionisation energies missed by 3% on average. Before doubtful measurements were set aside those were 25 of 29, 10 of 15 and, for three hosts, 6%. No formation energy was checked against a measurement. In r²SCAN+rVV10, and mostly in Mo and W dichalcogenides, a cell about twice as large moved formation energies and levels by 0.02 eV on average (under 1% of the mean energy or gap), though a shallow carrier's can move by 0.2. In that functional VASP repeated 49 formation energies to 0.02 eV on average (0.7% of their mean size), and 99 levels to under 0.01 eV (0.3% of the gap). In 59 cases from across this kind, a search with three times the starts found an HSE06 state that was over 0.1 eV lower (4% of a typical gap) at 10 of 195 charges, by up to 0.85 eV, though at none in a Mo or W dichalcogenide.", "definitions": "A defect counts as named while its guests stay near their sites and no other atom leaves its own by most of a bond. Other defects of the same atoms, such as swaps, weren't searched in full. Charge transition levels are thermodynamic, between the lowest shapes and spins found at each charge, and include the weakly screened energy of charging a sheet in vacuum. Of the band gaps, only the screened hybrid's and G₀W₀'s have that energy too, so a level just beyond another method's edge (a negative depth) can be inside a free sheet's gap. The screened hybrid's depths can be a few tenths of an eV too large, as its gap is mostly wider than G₀W₀'s and lacks spin–orbit coupling. A substrate or a dielectric would narrow the gap, and make donors and acceptors shallower. A carrier spreads over the cell if its mean weight on the outer half of the atoms is over 60% of that on all. A charge that is only such a carrier isn't counted, and a method that doesn't hold a charge has no value for its levels. A defect that is positive at mid-gap acts as a donor, and one that is negative as an acceptor, while a neutral one may still be a deep trap. There two charges are given where a level lies within 0.1 eV, and a neutral defect's spread carrier counts as given up. The screening length is 2π times the in-plane polarisability. One-electron levels are Kohn–Sham eigenvalues above that method's valence band, aligned by the far atoms with no charge correction. They're among the ten bands on either side of the last filled one, less those that spread over the cell. Without spin or spin–orbit coupling each holds two electrons. HSE06's solid reservoirs have r²SCAN+rVV10's cells, which are scaled to its own minimum unless they hold layers, chains or molecules. In a limit that is rich in one of the host's elements, the monolayer sets the other's, and no further compound is considered. A method in which the monolayer is unstable against its elements has no such limits. Heights count from the bent sheet, and nearest atoms are in Å from the defect's middle, with z along the normal. Moments are Hirshfeld's. A small v is a vacancy.", "notes": ["HSE06 suits metals poorly, so its formation energies that rest on metallic Pd are less sure, though the levels don't rest on that. In HSE06, r²SCAN+rVV10 and rev-vdW-DF2 that metal has a cohesion of about 3.0, 4.4 and 4.0 eV an atom.", "HSE06 suits metals poorly, so its formation energies that rest on metallic vanadium are less sure, though the levels don't rest on that. In HSE06, r²SCAN+rVV10 and rev-vdW-DF2 that metal has a cohesion of about 3.5, 4.9 and 5.6 eV an atom.", "V_Se(+1) is counted, in r²SCAN+rVV10 and the runs that start from it, with a net spin of 2 μB and another shape. There: One V lies 0.47 Å inwards and 0.90 Å sideways from a site of Se, with 3 Se at 2.32, 2.64 and 2.94 Å and 4 Pd at 2.58, 2.60, 2.78 and 2.96 Å. Of the host's atoms, these have drawn together: Pd–Pd from 4.06 to 3.12 Å. The sheet bends by 0.5 Å across the cell.", "V_Se(+1) ended with another shape in rev-vdW-DF2 than it started with.", "V_Se(0) is counted, in r²SCAN+rVV10 and the runs that start from it, with a net spin of 1 μB and another shape. There: One V lies 0.49 Å inwards and 0.18 Å sideways from a site of Se, with 2 Se at 2.33 and 3.17 Å and 4 Pd at 2.35 (×2), 3.33 and 3.49 Å. The sheet bends by 0.4 Å across the cell.", "At the charge +2, HSE06 didn't hold a further hole at the defect.", "In HSE06 the level to the charge -2 lies well inside the conduction band, and isn't listed.", "In HSE06 the charge +1 is stable over less than 0.15 eV, which is within the method's error."], "host_values": {"lattice_constants_Å": {"HSE06": [5.681, 5.846], "r²SCAN+rVV10": [5.642, 5.846], "rev-vdW-DF2": [5.678, 5.882]}, "bonds_in_HSE06_Å": {"Se–Se": [2.37], "Pd–Se": [2.43, 2.44]}, "band_gap_eV": {"HSE06": 2.21, "screened hybrid": 2.8, "r²SCAN+rVV10": 1.61, "rev-vdW-DF2": 1.39, "r²SCAN+rVV10 with spin–orbit coupling": 1.6, "G₀W₀ from r²SCAN, on HSE06's structure": 2.54}, "valence_band_from_the_vacuum_eV": {"HSE06": -5.97, "screened hybrid": -6.3, "r²SCAN+rVV10": -5.61, "rev-vdW-DF2": -5.6, "r²SCAN+rVV10 with spin–orbit coupling": -5.61}, "static_screening_length_in_r²SCAN+rVV10_Å": 28.5, "formation_energy_eV_per_formula_unit": {"HSE06": -1.3, "r²SCAN+rVV10": -0.51, "rev-vdW-DF2": -0.38}}, "formation_energy_when_neutral_eV": {"caution": "Some of these results are doubtful; see the notes after them.", "from non-magnetic bcc V and solid Se (P3_121)": {"HSE06": 1.85, "r²SCAN+rVV10": 2.32, "rev-vdW-DF2": 2.5}, "on the two limits": "They are lower bounds, since a guest's own compounds with the host's elements may form first, which can raise them by several eV.", "Se-rich, with V from non-magnetic bcc V": {"HSE06": 1.85, "r²SCAN+rVV10": 2.32, "rev-vdW-DF2": 2.5}, "Pd-rich, with V from non-magnetic bcc V": {"HSE06": 1.2, "r²SCAN+rVV10": 2.06, "rev-vdW-DF2": 2.31}, "notes_on_the_results": {"caution": ["At the charge 0, r²SCAN+rVV10 has another shape or spin than HSE06, and rev-vdW-DF2 starts from that."]}}, "charge_with_the_Fermi_level_at_mid_gap": {"HSE06": "0", "screened hybrid": "0 or -1", "r²SCAN+rVV10": "0", "rev-vdW-DF2": "0"}, "charges_stable_within_the_gap": {"HSE06": [1, 0, -1], "screened hybrid": [1, 0, -1]}, "charge_transition_levels": [{"transition": "(+1/0)", "from_the_vacuum_eV": {"HSE06": -5.95, "screened hybrid": -5.97, "r²SCAN+rVV10": -5.9, "rev-vdW-DF2": -5.84, "r²SCAN+rVV10 with spin–orbit coupling": -5.89}, "above_the_valence_band_eV": {"HSE06": 0.02, "screened hybrid": 0.33, "r²SCAN+rVV10": -0.29, "rev-vdW-DF2": -0.24, "r²SCAN+rVV10 with spin–orbit coupling": -0.29}, "below_the_conduction_band_eV": {"HSE06": 2.19, "screened hybrid": 2.47, "r²SCAN+rVV10": 1.9, "rev-vdW-DF2": 1.63, "r²SCAN+rVV10 with spin–orbit coupling": 1.89}, "notes_on_the_results": {"caution": ["At the charge +1, r²SCAN+rVV10 has another shape or spin than HSE06, and rev-vdW-DF2 starts from that. At the charge 0, r²SCAN+rVV10 has another shape or spin than HSE06, and rev-vdW-DF2 starts from that."]}}, {"transition": "(0/-1)", "caution": "Some of these results are doubtful; see the notes after them.", "from_the_vacuum_eV": {"HSE06": -4.76, "screened hybrid": -4.82, "r²SCAN+rVV10": -4.61, "rev-vdW-DF2": -4.59, "r²SCAN+rVV10 with spin–orbit coupling": -4.6}, "above_the_valence_band_eV": {"HSE06": 1.22, "screened hybrid": 1.48, "r²SCAN+rVV10": 1.01, "rev-vdW-DF2": 1.0, "r²SCAN+rVV10 with spin–orbit coupling": 1.0}, "below_the_conduction_band_eV": {"HSE06": 0.99, "screened hybrid": 1.32, "r²SCAN+rVV10": 0.6, "rev-vdW-DF2": 0.39, "r²SCAN+rVV10 with spin–orbit coupling": 0.6}, "notes_on_the_results": {"caution": ["At the charge 0, r²SCAN+rVV10 has another shape or spin than HSE06, and rev-vdW-DF2 starts from that."]}}], "agreement_of_the_methods": "HSE06, r²SCAN+rVV10 and rev-vdW-DF2 agree on the sign of the formation energy from the elements, and span 0.65 eV, or 26% of the largest. HSE06, screened hybrid, r²SCAN+rVV10 and rev-vdW-DF2 agree on its charge at mid-gap, though a level lies close to there. From the vacuum, the 4 functionals' (+1/0) levels span 0.13 eV, or 6% of HSE06's gap. From the vacuum, the 4 functionals' (0/-1) levels span 0.23 eV, or 10% of HSE06's gap.", "states": [{"charge": 1, "method": "HSE06", "net_spin_μB": 4, "structure": "One V lies 0.51 Å inwards and 0.62 Å sideways from a site of Se, with 3 Se at 2.35, 2.97 and 3.18 Å and 4 Pd at 2.61, 2.66, 3.06 and 3.17 Å. The sheet bends by 0.4 Å across the cell.", "largest_moments_μB": ["V 2.84", "Se 0.18", "Pd 0.17", "Pd 0.16", "Se 0.16", "Se 0.10", "Se 0.07"], "Bader_charges_e": ["V +1.16"], "one_electron_levels_in_the_gap_eV": {"HSE06": ["1.52: up, empty, 41% on Se, 38% on Pd, 21% on V", "1.78: up, empty, 60% on V, 21% on Se, 19% on Pd", "2.04: up, empty, 42% on Se, 29% on Pd, 29% on V", "0.56: down, empty, 54% on Se, 35% on Pd, 12% on V", "1.06: down, empty, 49% on Se, 41% on Pd, 11% on V", "2.01: down, empty, 57% on Se, 34% on Pd, 9% on V", "2.12: down, empty, 54% on Se, 43% on Pd"], "r²SCAN+rVV10 with spin–orbit coupling": ["0.48: empty", "0.55: empty", "0.76: empty", "0.87: empty", "1.09: empty", "1.19: empty", "1.23: empty", "1.26: empty", "1.40 (×2): empty"]}, "charge_correction_eV": 0.66, "nearest_atoms": ["V 0.00 0.00 -0.10", "Se -1.16 1.20 -1.76", "Pd -0.12 -2.65 -0.24", "Pd 2.61 0.12 -0.27", "Se 1.80 2.28 0.50", "Pd -3.03 0.30 -0.39", "Pd -0.33 3.14 -0.44", "Se -2.34 -1.95 -1.00", "Se 2.04 -3.33 0.58", "Se 3.29 -2.09 -0.98"], "next_states_found": [{"higher_by_eV": {"HSE06": 0.06}, "net_spin_μB": 4, "structure": "One V lies 0.49 Å outwards and 0.55 Å sideways from a site of Se, with 2 Se at 2.47 and 2.66 Å and 2 Pd at 2.62 and 2.73 Å. Around a taken site of Se, Pd–Se has closed from 3.74 to 3.13 Å. The sheet bends by 0.3 Å across the cell."}, {"higher_by_eV": {"HSE06": 0.11}, "net_spin_μB": 2, "structure": "One V lies 0.28 Å outwards and 1.13 Å sideways from a site of Se, with 2 Se at 2.38 and 2.80 Å and 2 Pd at 2.45 and 2.70 Å. From it, that site's other neighbours are 1 Pd at 3.52 Å. The sheet bends by 0.2 Å across the cell."}]}, {"charge": 0, "method": "HSE06", "net_spin_μB": 3, "structure": "One V lies 0.45 Å inwards and 0.56 Å sideways from a site of Se, with 3 Se at 2.37, 2.97 and 3.14 Å and 4 Pd at 2.57, 2.59, 3.11 and 3.24 Å. The sheet bends by 0.4 Å across the cell.", "largest_moments_μB": ["V 2.66", "Pd 0.07", "Pd 0.06", "Se 0.06", "Se -0.06", "Se 0.05"], "Bader_charges_e": ["V +1.15"], "one_electron_levels_in_the_gap_eV": {"HSE06": ["0.05: up, filled, 61% on Se, 29% on Pd, 9% on V", "1.82: up, empty, 43% on Se, 39% on Pd, 18% on V", "2.14: up, empty, 39% on Se, 31% on V, 30% on Pd", "0.32: down, filled, 56% on Se, 33% on Pd, 11% on V", "1.14: down, empty, 48% on Se, 42% on Pd, 10% on V", "2.10: down, empty, 57% on Se, 37% on Pd, 6% on V"], "r²SCAN+rVV10 with spin–orbit coupling": ["0.08: filled", "0.80: empty", "1.05: empty", "1.23: empty", "1.39: empty", "1.45 (×2): empty"]}, "nearest_atoms": ["V 0.00 0.00 -0.05", "Se -1.16 1.22 -1.72", "Pd -0.11 -2.58 -0.23", "Pd 2.55 0.16 -0.31", "Se 1.77 2.32 0.47", "Pd -3.07 0.36 -0.40", "Se -2.33 -1.88 -1.00", "Pd -0.35 3.20 -0.45", "Se 2.04 -3.30 0.62", "Se 3.26 -2.05 -0.96"], "next_states_found": [{"higher_by_eV": {"HSE06": 0.11}, "net_spin_μB": 1, "structure": "One V lies 0.42 Å inwards and 0.14 Å sideways from a site of Se, with 2 Se at 2.34 and 3.21 Å and 3 Pd at 2.40 (×2) and 3.41 Å. The sheet bends by 0.3 Å across the cell. Its moments are opposed (a broken-symmetry state), so this isn't a true gap between multiplets."}, {"higher_by_eV": {"HSE06": 0.15}, "net_spin_μB": 1, "structure": "One V lies 1.23 Å inwards and 0.17 Å sideways from a site of Se, with 2 Se at 2.35 and 3.03 Å and 2 Pd at 2.40 Å. The sheet bends by 0.3 Å across the cell. Its moments are opposed (a broken-symmetry state), so this isn't a true gap between multiplets."}]}, {"charge": -1, "method": "HSE06", "net_spin_μB": 2, "structure": "One V lies 0.63 Å inwards and 0.26 Å sideways from a site of Se, with 3 Se at 2.39, 3.08 and 3.25 Å and 4 Pd at 2.47, 2.49, 3.36 and 3.45 Å. The sheet bends by 0.5 Å across the cell.", "largest_moments_μB": ["V 2.42", "Pd -0.11", "Pd -0.09", "Se -0.06", "Se -0.06"], "Bader_charges_e": ["V +1.20"], "one_electron_levels_in_the_gap_eV": {"HSE06": ["0.08 (×2): up, filled, 64% on Se, 28% on Pd, 8% on V", "0.36: up, filled, 56% on Se, 30% on Pd, 14% on V", "0.38: down, filled, 59% on Se, 32% on Pd, 9% on V", "0.60: down, filled, 53% on Se, 35% on Pd, 12% on V"], "r²SCAN+rVV10 with spin–orbit coupling": ["0.06 (×2): filled", "0.20: filled", "0.24: filled", "0.29: filled", "0.42: filled", "0.46: filled", "1.57 (×2): empty"]}, "charge_correction_eV": 0.65, "nearest_atoms": ["V 0.00 0.00 -0.32", "Se -1.37 1.39 -1.70", "Pd 2.42 0.47 -0.50", "Pd -0.47 -2.44 -0.41", "Se 1.59 2.55 0.34", "Se 1.72 -3.04 0.48", "Se -2.65 -1.69 -1.15", "Pd -3.32 0.52 -0.44", "Pd -0.56 3.39 -0.49", "Se 3.00 -1.80 -1.07"], "next_states_found": [{"higher_by_eV": {"HSE06": 0.52}, "net_spin_μB": 4, "structure": "One V lies 0.44 Å inwards and 0.62 Å sideways from a site of Se, with 3 Se at 2.39, 2.82 and 3.15 Å and 4 Pd at 2.68 (×2), 3.12 and 3.16 Å. The sheet bends by 0.5 Å across the cell."}, {"higher_by_eV": {"HSE06": 1.18}, "net_spin_μB": 0, "structure": "One V lies 0.64 Å inwards and 0.38 Å sideways from a site of Se, with 2 Se at 2.31 and 2.50 Å and 4 Pd at 2.33, 2.45, 3.19 and 3.43 Å. The sheet bends by 0.5 Å across the cell."}]}], "lowest_neutral_shapes_of_the_search": [{"method": "r²SCAN+rVV10, roughly, in the small cell", "above_the_lowest_eV": 0.0, "net_spin_μB": 1, "structure": "One V lies 0.48 Å inwards and 0.19 Å sideways from a site of Se, with 2 Se at 2.33 and 3.15 Å and 4 Pd at 2.35 (×2), 3.33 and 3.49 Å. The sheet bends by 0.3 Å across the cell."}, {"method": "r²SCAN+rVV10, roughly, in the small cell", "above_the_lowest_eV": 0.05, "net_spin_μB": 3, "structure": "One V lies 0.54 Å inwards and 0.57 Å sideways from a site of Se, with 3 Se at 2.35, 2.82 and 3.18 Å and 4 Pd at 2.51, 2.56, 3.10 and 3.16 Å. The sheet bends by 0.4 Å across the cell."}, {"method": "r²SCAN+rVV10, roughly, in the small cell", "above_the_lowest_eV": 0.1, "net_spin_μB": 1, "structure": "One V lies 1.20 Å inwards and 0.13 Å sideways from a site of Se, with 2 Se at 2.33 and 3.08 Å and 2 Pd at 2.34 Å. The sheet bends by 0.3 Å across the cell."}, {"method": "r²SCAN+rVV10, roughly, in the small cell", "above_the_lowest_eV": 0.22, "net_spin_μB": 1, "structure": "One Se lies 0.38 Å beyond the sheet's outer plane of atoms, in line with a site of Se on the sheet's far side along the normal, with 1 V at 2.33 Å and 2 Pd at 2.46 Å. One V lies 0.48 Å sideways from a site of Se, with 2 Se at 2.33 and 2.80 Å and 2 Pd at 2.35 and 2.38 Å. A site of Se is empty, and around it Pd–Pd is 4.13 Å, against 4.06 Å in the perfect sheet. Those two sites are 2.38 Å apart. The sheet bends by 0.5 Å across the cell."}], "run_times": ["r²SCAN+rVV10 single point in our DFT code (48 atoms): 26 s on 4 vCPUs (AMD EPYC).", "r²SCAN+rVV10 rough relaxations of the search, up to eight in turn, in our DFT code, 23 runs (48 atoms): 359 to 3,203 s each on 4 vCPUs (AMD EPYC 9755).", "relaxations with a learned potential, and not DFT (48 atoms): 5 s on one shared H100.", "r²SCAN+rVV10 single point in our DFT code, 6 runs (72 atoms): 30 to 205 s each on 16 vCPUs (AMD EPYC, AMD EPYC 9755).", "r²SCAN+rVV10 relaxation in our DFT code, 18 runs (72 atoms): 174 to 676 s each on 16 vCPUs (AMD EPYC 9755, Intel Xeon 6975P-C).", "HSE06 single point in our DFT code (72 atoms): 16 s on one H200.", "HSE06 relaxation in our DFT code, 21 runs (72 atoms): 17 to 72 s each on one H100.", "HSE06 search for a lower electronic state in our DFT code, 6 runs (72 atoms): 42 to 48 s each on one H100.", "r²SCAN+rVV10 search for a lower electronic state in our DFT code, 6 runs (72 atoms): 400 to 547 s each on 16 vCPUs (AMD EPYC 9755).", "screened hybrid single point in our DFT code (72 atoms): 26 s on one H200.", "screened hybrid single point with a search for a lower electronic state in our DFT code, 4 runs (72 atoms): 88 to 105 s each on one H100.", "rev-vdW-DF2 single point in our DFT code (72 atoms): 23 s on 16 vCPUs (AMD EPYC).", "rev-vdW-DF2 relaxation with a search for a lower electronic state in our DFT code, 4 runs (72 atoms): 290 to 521 s each on 16 vCPUs (AMD EPYC 9755).", "r²SCAN+rVV10 spin–orbit single point in our DFT code (72 atoms): 11 s on one H200.", "r²SCAN+rVV10 spin–orbit single point with a search for a lower electronic state in our DFT code, 4 runs (72 atoms): 31 to 36 s each on one H100."]}